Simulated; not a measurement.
{"material": "amorphous Ge₃₆As₃₀Te₃₄", "family": "selector and phase-change alloys", "design": {"base": "Ge", "second": "As", "second_percent": 30, "third": "Te", "third_percent": 34, "fourth": null, "fourth_percent": 0}, "nominal_atomic_percent": {"As": 30.0, "Ge": 36.0, "Te": 34.0}, "method": "One cell of this glass, which learned potentials quenched from the melt and DFT then relaxed. One cell's values scatter about the glass's. The melts were cooled under a load, which was chosen to bring six trial glasses near their measured densities. So fast a quench leaves more disorder than a real glass has, and the composition may really crystallise or unmix. VASP then calculated the cells in r²SCAN+rVV10 at one k-point, without spin. A cell counts as relaxed if no force is over 0.15 eV/Å. A learned potential proposes how the ions follow a strain or a field, and directions in which it slides are pinned. That can leave one cell's modulus a fifth too high. The moduli are Voigt's averages, an upper bound. Neighbours are counted within 0.4 Å of the sum of their covalent radii but not across four-membered rings, and their means are over the atoms. The mean bond length averages each kind of bond's median. The formation energy is from the elements' crystals and molecules, whose runs had their own cutoff and k-meshes, with no correction. The electrons' responses are plain r²SCAN's. The spectrum is of independent electrons on a finer mesh, with the empty bands raised by HSE06's shift. Tauc's line is fitted where α is 100,000 to 400,000 per cm. The index is at 1550 nm, from that spectrum alone. The index leaves out the defects' absorption, below the Tauc gap or under 0.25 eV in r²SCAN. A nearly gapless cell's index can be a fifth from the others'.", "check_against_measurements": {"summary": "Against measurements on chalcogenide films and glasses, this method's mean error, and its root-mean-square error in a change, were: density 3% low and 4% (32 cases, and 1 with no value); Young's modulus 14% low and 20% (32 cases); index 7% high and 11% (18 cases); dielectric constant κ 4% high and 24% (8 cases, and 2 with no value); Tauc gap 22% low and 29% (27 cases). Over amorphous materials of all sorts, they were 1% high and 2% for 50 bond lengths, and 1% high and 13% for 53 coordination numbers. Between like materials the Tauc gap did no better than predicting no change. There were too few cases to judge dielectric constant κ. No formation energy or thermal conductivity was compared.", "properties": {"density": {"bar": "met", "least_change_taken_as_resolved": "10%"}, "Young's modulus": {"bar": "missed, with an error in a change of 20%, against a bar of 13% and 44% for predicting no change", "least_change_taken_as_resolved": "22%"}, "refractive index": {"bar": "missed, with an error in a change of 11%, against a bar of 3.5% and 22% for predicting no change", "least_change_taken_as_resolved": "13%"}, "mean bond length": {"bar": "missed, with an error in a change of 2.7% among films, against a bar of 2% and 22% for predicting no change", "least_change_taken_as_resolved": "4%"}, "mean coordination number": {"bar": "missed, with an error in a change of 13% (15% among films), against a bar of 10% and 69% for predicting no change", "least_change_taken_as_resolved": "17%"}}, "failed": {"Tauc gap, between like materials": "an error in a change of 29%, against a bar of 9% and 24% for predicting no change"}}, "atoms_in_the_cell": {"As": 30, "Ge": 36, "Te": 34}, "density_g_per_cm3": 5.326, "youngs_modulus_gpa": 29.429, "mean_coordination": 3.02, "mean_bond_length_angstrom": 2.602, "formation_energy_ev_per_atom": 0.09, "refractive_index": 4.721, "tauc_gap_ev": 0.334, "bulk_modulus_gpa": 22.578, "shear_modulus_gpa": 11.471, "hse06_gap_between_levels_at_gamma_ev": 0.557, "failures": ["It gave no response to a field. Its gap in r²SCAN is under 0.25 eV, which is too narrow for a finite field."], "structure_from_the_learned_potential": {"cubic_cell_side_angstrom": 14.194, "positions_angstrom": {"As": [[2.731, 3.706, 7.398], [10.051, 9.771, 3.457], [10.76, 13.201, 4.426], [10.18, 11.896, 2.155], [3.848, 10.994, 6.243], [7.25, 7.733, 6.362], [13.204, 8.137, 6.377], [11.77, 3.399, 4.871], [11.242, 2.748, 10.182], [9.974, 4.629, 2.132], [13.557, 4.984, 7.61], [12.426, 1.449, 6.252], [13.967, 11.035, 3.628], [0.32, 1.244, 9.491], [10.796, 7.868, 6.918], [7.766, 9.725, 7.765], [0.949, 11.096, 11.469], [10.447, 11.058, 5.585], [6.731, 8.553, 4.145], [10.032, 6.443, 12.91], [9.746, 4.021, 6.133], [1.905, 14.004, 6.09], [8.117, 4.778, 12.891], [6.115, 12.315, 12.342], [2.02, 8.541, 0.158], [1.733, 3.784, 5.139], [7.008, 11.124, 0.134], [11.585, 4.777, 13.893], [13.264, 2.736, 1.43], [14.145, 8.053, 13.174]], "Ge": [[6.398, 6.562, 12.815], [13.525, 8.477, 8.814], [0.495, 1.628, 5.226], [8.052, 12.977, 1.321], [6.667, 0.547, 12.638], [13.5, 6.181, 0.436], [4.478, 9.417, 4.473], [5.833, 6.293, 3.271], [2.264, 1.324, 7.99], [12.328, 9.547, 2.463], [1.532, 1.274, 13.198], [10.876, 11.689, 8.839], [5.084, 13.064, 3.695], [7.199, 13.6, 8.677], [1.408, 8.788, 2.662], [3.958, 0.625, 5.027], [12.94, 2.736, 8.355], [6.328, 8.714, 9.47], [6.09, 11.52, 7.312], [11.132, 10.155, 12.328], [12.844, 3.63, 11.93], [9.826, 14.124, 11.097], [0.852, 10.389, 9.132], [8.578, 0.31, 5.031], [11.12, 5.514, 7.552], [5.463, 7.006, 7.947], [9.408, 10.472, 14.078], [12.749, 12.98, 2.459], [4.537, 2.59, 10.573], [3.088, 9.969, 12.338], [1.968, 13.419, 11.639], [12.805, 9.916, 14.188], [3.264, 6.388, 0.091], [2.985, 9.694, 8.099], [5.074, 3.95, 6.375], [12.842, 10.508, 5.74]], "Te": [[4.712, 2.14, 13.277], [1.207, 4.354, 0.778], [13.628, 12.099, 7.723], [0.18, 11.954, 0.366], [12.016, 12.491, 11.318], [3.764, 14.122, 9.701], [1.416, 3.011, 11.106], [4.089, 6.137, 11.713], [10.047, 5.034, 9.878], [6.316, 4.722, 8.685], [7.614, 4.091, 1.16], [2.878, 7.106, 7.984], [4.63, 10.633, 9.919], [5.833, 1.374, 6.653], [9.15, 5.9, 4.399], [8.398, 11.911, 10.487], [9.572, 0.135, 7.595], [7.684, 8.493, 11.628], [3.837, 11.052, 2.515], [13.298, 7.075, 2.931], [3.622, 12.404, 13.529], [5.539, 7.666, 0.869], [9.094, 0.533, 13.756], [7.253, 1.697, 10.378], [0.483, 0.844, 2.689], [9.397, 7.958, 0.864], [10.377, 2.158, 2.988], [3.185, 7.165, 4.001], [3.576, 2.754, 3.527], [12.894, 1.299, 13.411], [7.209, 12.06, 4.87], [11.003, 8.856, 9.487], [14.038, 6.153, 9.94], [6.281, 0.541, 2.129]]}}, "structure_relaxed_by_dft": {"cubic_cell_side_angstrom": 14.208, "positions_angstrom": {"As": [[2.663, 3.646, 7.358], [10.245, 10.19, 3.149], [11.279, 13.223, 5.376], [10.523, 12.177, 1.731], [4.137, 11.058, 6.163], [7.313, 7.647, 6.271], [13.382, 8.027, 6.454], [11.721, 3.552, 4.826], [11.029, 2.745, 10.123], [9.94, 4.695, 2.12], [13.584, 4.973, 7.681], [12.299, 1.622, 6.268], [14.192, 11.024, 3.627], [0.164, 1.202, 9.528], [10.945, 7.899, 6.884], [7.953, 9.632, 7.651], [0.96, 11.022, 11.449], [10.652, 10.874, 5.501], [6.824, 8.531, 4.052], [10.094, 6.559, 12.917], [9.723, 4.08, 6.143], [1.803, 14.004, 6.131], [8.239, 4.826, 12.862], [6.109, 12.428, 12.472], [2.096, 8.329, 0.064], [1.55, 3.741, 5.151], [7.182, 11.329, 0.209], [11.512, 4.743, 13.983], [13.073, 2.681, 1.471], [14.201, 7.955, 13.153]], "Ge": [[6.465, 6.555, 12.729], [13.617, 8.468, 8.893], [0.359, 1.575, 5.267], [8.131, 13.207, 1.507], [6.5, 0.691, 12.792], [13.471, 6.15, 0.455], [4.582, 9.367, 4.426], [5.797, 6.339, 3.109], [2.147, 1.311, 8.038], [12.536, 9.61, 2.332], [1.289, 0.944, 13.316], [10.682, 11.828, 8.834], [5.114, 12.934, 3.753], [6.839, 13.531, 8.8], [1.554, 8.788, 2.542], [3.856, 0.562, 4.934], [12.86, 2.772, 8.41], [6.443, 8.752, 9.401], [6.443, 11.527, 7.091], [11.312, 10.242, 12.182], [12.585, 3.41, 12.012], [9.631, 14.186, 11.135], [0.925, 10.419, 9.097], [8.967, 0.185, 5.174], [11.156, 5.559, 7.567], [5.548, 6.966, 7.941], [9.585, 10.609, 13.986], [12.518, 12.893, 3.254], [4.385, 2.882, 10.851], [3.153, 9.841, 12.277], [1.933, 13.334, 11.603], [12.989, 9.984, 14.075], [3.384, 6.146, 0.1], [3.08, 9.785, 7.988], [4.958, 3.848, 6.189], [13.08, 10.366, 5.726]], "Te": [[4.382, 2.048, 13.507], [1.068, 4.232, 0.715], [13.625, 12.052, 7.692], [0.326, 12.031, 0.324], [11.956, 12.728, 11.223], [3.688, 14.188, 9.698], [1.056, 2.921, 11.334], [4.2, 5.957, 11.623], [10.089, 5.162, 9.896], [6.35, 4.594, 8.424], [7.581, 4.295, 1.125], [2.963, 7.177, 7.897], [4.706, 10.651, 9.881], [5.866, 1.32, 6.44], [9.008, 5.939, 4.412], [8.369, 11.843, 10.462], [9.292, 0.184, 7.878], [7.74, 8.547, 11.647], [3.934, 10.903, 2.403], [13.37, 7.131, 2.944], [3.611, 12.337, 13.499], [5.575, 7.756, 0.713], [8.955, 0.799, 13.868], [6.985, 2.064, 10.631], [0.165, 0.633, 2.77], [9.645, 8.061, 0.828], [10.343, 2.217, 2.987], [3.148, 7.166, 4.026], [3.319, 2.718, 3.462], [12.622, 1.116, 13.568], [7.617, 12.023, 4.723], [11.053, 8.895, 9.496], [14.098, 6.122, 10.009], [6.048, 0.523, 2.126]]}}, "run_times": ["melt and quench on a learned NEP in LAMMPS, and an anneal on PET-MAD-S 1.6, 6 runs (100 atoms): 699 to 730 s each on 4 vCPUs (Intel Xeon).", "r²SCAN+rVV10 relaxation in VASP, 6 runs (100 atoms): 370 to 1,759 s each on 16 vCPUs (AMD EPYC, Intel Xeon).", "r²SCAN response to a field in VASP, 2 runs (100 atoms): 2,325 to 2,541 s each on 16 vCPUs (Intel Xeon).", "r²SCAN+rVV10 force constants in VASP, 2 runs (100 atoms): 610 to 643 s each on 16 vCPUs (AMD EPYC).", "r²SCAN+rVV10 elastic constants in VASP, 6 runs (100 atoms): 602 to 1,612 s each on 16 vCPUs (AMD EPYC, Intel Xeon).", "HSE06 levels in VASP, 4 runs (100 atoms): 211 to 277 s each on 16 vCPUs (AMD EPYC, Intel Xeon).", "r²SCAN optical spectrum in VASP, 4 runs (100 atoms): 327 to 624 s each on 16 vCPUs (AMD EPYC, Intel Xeon).", "r²SCAN response to a field in VASP, with no result, 2 runs: 58 to 82 s each on 16 vCPUs (Intel Xeon)."]}